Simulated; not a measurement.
{"formula": "DyNiSb", "space_group": "F-43m", "property": "relaxed structure and ground state", "method": {"name": "r²SCAN", "program": "our DFT code", "spin_orbit_shift_from": {"band gap": "r²SCAN+SOC in VASP"}, "in_general": "The crystal is relaxed with density functional theory in our DFT code, a plane-wave PAW code, using r²SCAN, a meta-GGA functional, with spin. DFT starts from a learned potential's guess (PET-MAD or PET-OMat) where that lies near the starting structure, and from the starting structure too where the guess goes far. A few collinear magnetic orders are tried wherever a moment survives, and the relaxation keeps the starting symmetry unless such an order lowers it. All this is at 0 K, for perfectly ordered crystals, without zero-point energy, spin–orbit coupling, a Hubbard U or long-range dispersion forces.", "caveats": ["Holding 4f in the core leaves false steps in formation energy. Beyond La's own error against measurement, our sesquioxides in plain r²SCAN are bound too weakly by 0.4 eV for each Pr, 0.25 for Nd and 0.1 for Sm, and too strongly by up to 0.1 for Tb to Er and 0.2 for Tm.", "The steps are smaller in alloys. The energy above competing phases mostly cancels these steps. A frozen 4f shell overstates the lanthanides' contraction. In our r²SCAN tests against measured cells, insulators' volumes were typically 2% too large with Pr or Nd and 1 to 2% too small with Dy to Tm, against 0.5% too large with Y, La or Lu.", "Our PAW files hold the 4f electrons of Dy in the core, as those of a trivalent ion, so its 4f moments and levels are left out unless a method treats that shell by name."]}, "notes": ["Dy is calculated as trivalent, with its 4f electrons held in the core, so their moment and levels are left out. Its PAW file is pslibrary's, regenerated by Quantum ESPRESSO 7.5's atomic code with an added f projector that was set by agreement with VASP.", "Holding 4f in the core leaves false steps in formation energy. Beyond La's own error against measurement, our sesquioxides in plain r²SCAN are bound too weakly by 0.4 eV for each Pr, 0.25 for Nd and 0.1 for Sm, and too strongly by up to 0.1 for Tb to Er and 0.2 for Tm. Gd's and Lu's, with 4f in the valence, are 0.15 and 0.2 too weak on that scale. The steps are smaller in alloys. The energy above competing phases mostly cancels these steps. A frozen 4f shell overstates the lanthanides' contraction. In our r²SCAN tests against measured cells, insulators' volumes were typically 2% too large with Pr or Nd and 1 to 2% too small with Dy to Tm, against 0.5% too large with Y, La or Lu."], "structure": {"cell": {"a": 6.308}, "sites": [["Dy", "4a", 0, 0, 0], ["Ni", "4c", 0.25, 0.25, 0.25], ["Sb", "4b", 0.5, 0.5, 0.5]], "relaxed_in": "r²SCAN", "starting_structure": "a measured one from the Crystallography Open Database", "before_relaxation": {"space_group": "F-43m", "cell": {"a": 6.308}, "sites": [["Dy", "4a", 0, 0, 0], ["Ni", "4c", 0.25, 0.25, 0.25], ["Sb", "4b", 0.5, 0.5, 0.5]]}}, "values": {"volume_Å3_per_atom": 20.92, "density_g_per_cm3": 9.07, "band_gap_eV": 0.42, "least_direct_gap_eV": 1.33, "band_gap_with_spin_orbit_eV": 0.4, "magnetic_order_without_4f_moments": "none"}, "measured": ["Measured at an unlisted temperature: a = 6.308 Å (Proc. Rare Earth Res. Conf., 11th 2, 642, 1974; COD 1524279). The relaxed volume is the same."], "notes_on_the_results": {"notes": ["Relaxed DyNiSb: space group F-43m, 3 atoms in the primitive cell, 20.92 Å³ per atom, 9.07 g/cm³", "Neighbours: Dy has 4 Ni at 2.73 Å and 6 Sb at 3.15 Å. Ni has 4 Dy at 2.73 Å and 4 Sb at 2.73 Å. Sb has 4 Ni at 2.73 Å and 6 Dy at 3.15 Å.", "Formation energy: −1.018 eV per atom, from hcp Dy (space group P6_3/mmc; taken without spin, though weak 5d moments would lower it by about 20 meV per atom), ferromagnetic fcc Ni (space group Fm-3m) and rhombohedral Sb (space group R-3m).", "Magnetism: no moments survive from a start with parallel spins. Dy's 4f moment is left out, since its 4f electrons are held in the core.", "Band gap (r²SCAN): 0.42 eV, indirect, from Γ to X. The least direct gap is 1.33 eV, at a point near k = (0.17, 0.06, 0). Here k is in the reciprocal axes of the conventional cell.", "Band gap in VASP's r²SCAN, with spin–orbit coupling: 0.40 eV, against 0.42 eV without it. The same change would take the gap in our DFT code's r²SCAN to 0.40 eV, and its least direct gap to 1.25.", "In VASP's r²SCAN the coupling raises the formation energy by 0.004 eV per atom, which would take the value in our DFT code's r²SCAN to −1.014."]}, "run_times": {"this_calculation": ["Our DFT code, r²SCAN single point, 3 runs (3 atoms): from 4 s (864 k-points) to 5 s (5×5×5 k-mesh, spin-polarised) on 4 vCPUs (AMD EPYC), summing to 13 s.", "Our DFT code, r²SCAN relaxation (3 atoms, 7×7×7 k-mesh, 4 steps): 14 s on 4 vCPUs (AMD EPYC).", "Our DFT code, r²SCAN single point with band energies, 3 runs (3 atoms, 7×7×7 k-mesh): from 2 s (bands at 11 k-points) to 8 s (bands at 73 k-points) on 4 vCPUs, summing to 14 s."]}}